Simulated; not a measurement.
{"formula": "Al4Sb3As", "space_group": "P-43m", "property": "a dopant's or impurity's charge states, levels and formation energy", "of": {"defect": "interstitial Co"}, "series": ["Guests between the atoms in Al4Sb3As (P-43m)", "Co between the atoms in different crystals"], "results": {"r²SCAN+rVV10": {"method": {"name": "r²SCAN+rVV10 supercell at one k-point, searched from several starting structures in PBEsol, corrected for its size, and set against HSE06's band edges, with the energies of the states that are stable or nearly so from a larger supercell of 96 atoms at four k-points", "program": "VASP 6.6.1 for the supercells and the alignment of the band edges, and our DFT code for the host's permittivities, gap in HSE06 and competing phases, with our own scripts for the search, the relaxations and the size correction", "known_error": "As it's run here, against 10 measured levels of interstitials (all in Si or Ge), this method was 0.08 eV off on average, or 7% of the gap (18% at worst), where guessing mid-gap is 27% off. Any that it didn't find in the gap (2) count as at its edge. That passed our mark. The tests of the method as it's run here weren't blind: the calculation, and our rules for which values count, were refined after results on those cases had been seen, though nothing was fitted to them. Formation energies were checked only for 8 interstitial 3d metals in Si, and were 0.43 eV (16%) from measured ones on average, and mostly too low.", "formation_energies": "They are VASP's, all lowered by 0.02 eV, which is our DFT code's difference from it on single points at a charge of +1, each with its own elements. That is because VASP's PAW files here are lighter."}, "values": {"host_band_gap_in_HSE06_eV": 1.42, "stable_charges": [1, 0], "transition_levels": [{"charges": "+1/0", "above_valence_band_eV": 1.38, "below_conduction_band_eV": 0.04}], "formation_energy_with_fermi_level_at_valence_band_top_eV": {"+2": 1.69, "+1": 1.17, "0": 2.55}, "formation_energy_with_fermi_level_in_mid_gap_eV": 1.88, "growth_for_these_energies": {"favours_the_defect": "most", "chemical_potentials_from_elements_at_0_K_eV": {"Co": -0.62}, "in_equilibrium_with": ["the phases into which the crystal would decompose, in its place", "solid CoSb₃ from the Materials Project", "solid AlSb from the Materials Project", "solid CoAl from the Materials Project"]}, "unpaired_electrons": {"+1": 2, "0": 3}}, "bader_charges": {"method": "Bader's partition of r²SCAN+rVV10's density in our DFT code, on VASP's structures and spins, in units of e. They are usually much smaller than formal charges.", "by_the_cell's_charge": {"+1": {"guest": 0.19, "nearest_neighbours": [{"element": "Al", "count": 4, "mean_charge": 1.9, "in_the_perfect_crystal": 1.91}, {"element": "Sb", "count": 6, "mean_charge": -1.8, "in_the_perfect_crystal": -1.87}]}, "0": {"guest": 0.0, "nearest_neighbours": [{"element": "Al", "count": 4, "mean_charge": 1.86, "in_the_perfect_crystal": 1.91}, {"element": "Sb", "count": 6, "mean_charge": -1.82, "in_the_perfect_crystal": -1.87}]}}}, "second_code": {"method": "Our DFT code repeated the stable states in r²SCAN+rVV10 as single points on VASP's structures and spins, with its own PAW files and its own energies of the elements. It then searched each for a lower electronic state, with the spin free and the atoms held. The structures, the band edges, any change in a larger supercell and any hydrogen-like estimate are taken from the first calculation, so those aren't checked.", "levels_above_valence_band": {"(+1/0)": {"VASP_eV": 1.38, "dft_eV": 1.38, "difference_as_percent_of_the_gap": -0.1}}, "formation_energy_from_the_elements_in_mid_gap": {"VASP_eV": 1.28, "dft_eV": 1.26, "difference_as_percent": -1.8}, "search_by_charge": {"+1": "It found no state more than 0.05 eV lower.", "0": "It found no state more than 0.05 eV lower."}}}, "HSE06": {"method": {"name": "HSE06 supercell at one k-point, with the atoms relaxed from where r²SCAN+rVV10 left them after a search in PBEsol, and corrected for its size, with r²SCAN+rVV10's changes of energy in a larger supercell of 96 atoms at four k-points", "program": "Our DFT code, after the semilocal runs in VASP 6.6.1, with our own scripts for the search, the relaxations and the size correction", "known_error": "As it's run here, against 9 measured levels of interstitials (all in Si or Ge), this method was 0.13 eV off on average, or 12% of the gap (28% at worst), where guessing mid-gap is 26% off. Any that it didn't find in the gap (2) count as at its edge. That missed our pass mark, since it lacked over a fifth of the levels. It gave no value for 1 more. The tests of the method as it's run here weren't blind: the calculation, and our rules for which values count, were refined after results on those cases had been seen, though nothing was fitted to them."}, "values": {"host_band_gap_eV": 1.42, "stable_charges": [1, 0], "transition_levels": [{"charges": "+1/0", "above_valence_band_eV": 1.36, "below_conduction_band_eV": 0.06, "doubt": "One of its states may have a widely spread carrier, so it is less sure"}]}}, "DD-RSH-CAM": {"method": {"name": "DD-RSH-CAM supercell at one k-point, with the atoms relaxed from where r²SCAN+rVV10 left them after a search in PBEsol, and corrected for its size, with r²SCAN+rVV10's changes of energy in a larger supercell of 96 atoms at four k-points", "program": "Our DFT code, after the semilocal runs in VASP 6.6.1, with our own scripts for the search, the relaxations and the size correction", "known_error": "As it's run here, against 9 measured levels of interstitials (all in Si or Ge), this method was 0.23 eV off on average, or 20% of the gap (54% at worst), and mostly too high, where guessing mid-gap is 26% off. Any that it didn't find in the gap (2) count as at its edge. That missed our pass mark, since it lacked over a fifth of the levels. It gave no value for 1 more. The tests of the method as it's run here weren't blind: the calculation, and our rules for which values count, were refined after results on those cases had been seen, though nothing was fitted to them."}, "values": {"host_band_gap_eV": 1.47, "stable_charges": [2, 1, 0], "transition_levels": [{"charges": "+2/+1", "above_valence_band_eV": 0.36, "below_conduction_band_eV": 1.11}, {"charges": "+1/0", "above_valence_band_eV": 1.39, "below_conduction_band_eV": 0.08, "doubt": "One of its states may have a widely spread carrier, so it is less sure"}]}}}, "formation_energy_from_the_elements_in_mid_gap": {"about": "The guest comes from its element at 0 K, and any atom that it replaces returns to its own, so no compound limits their chemical potentials. The Fermi level is in the middle of HSE06's gap, and each method has its own lowest charge there. The elements have r²SCAN's structures and magnetic orders in each method, but for weak moments and moves worth under 0.05 eV, and any change that r²SCAN found in a larger supercell is added in each. Unless it's noted otherwise, the r²SCAN and rev-vdW-DF2 values are VASP's, shifted by our DFT code's difference from it on single points in r²SCAN. The HSE06 value comes from the same code and supercells as its levels, with no dispersion forces. The rev-vdW-DF2 value comes from single points in VASP on r²SCAN's structures and spins, at each charge within 0.5 eV of the lowest in r²SCAN. HSE06's and rev-vdW-DF2's formation energies haven't been checked against measurements. HSE06's value rests on elemental Co, and a hybrid is poorly suited to a magnetic metal.", "r²SCAN+rVV10": {"program": "VASP, shifted towards our DFT code", "charge": 1, "energy_eV": 1.26}, "HSE06": {"program": "our DFT code", "charge": 1, "energy_eV": 0.53, "by_charge_with_fermi_level_at_valence_band_top_eV": {"+1": -0.19, "0": 1.18}}, "rev-vdW-DF2": {"program": "VASP, shifted towards our DFT code", "charge": 1, "energy_eV": 1.65}, "agreement": {"on_the_sign": "they agree", "spread_eV": 1.12, "spread_as_percent_of_the_mean_size": 98}}, "explaining_quantities": {"about": "These are for the first supercell, and the charges that came out stable, except those whose energy is only an estimate. Each functional relaxes from the last one's structure, and stops once it's predicted to gain under 8 meV more (16 in r²SCAN, after its first step), so distances may be a few hundredths of an Å off its own minimum, or still the last one's. One k-point can split bonds that should be equal, by as much as 6% for a soft centre in a narrow gap, and so a splitting of that size doesn't show a real distortion. A guest's move off its site may be false too. Orbitals are Kohn–Sham ones at the supercell's one k-point, which misses the band edges, and count from that functional's own valence-band top with no correction for the cell's charge, so they aren't transition levels. The nearest atoms needn't all be bonded.", "host_band_edges_on_r²SCAN+rVV10's_structure_with_the_mean_potentials_aligned": {"r²SCAN+rVV10": {"valence_band_top_eV": 0.0, "conduction_band_bottom_eV": 1.13}, "HSE06": {"valence_band_top_eV": -0.26, "conduction_band_bottom_eV": 1.17}}, "host_static_permittivity_in_r²SCAN_principal_values": [11.3, 11.3, 11.3], "r²SCAN+rVV10": {"moments_and_shares": "within VASP's atomic spheres", "by_charge": {"+1": {"nearest_atoms_Å": {"Al": [2.71, 2.74, 2.75, 2.75], "Sb": [2.99, 3.0, 3.01, 3.01, 3.02, 3.02]}, "largest_move_of_a_host_atom_Å": 0.03, "the_cell's_moment_μB": 2, "moment_on_the_guest_μB": 1.83, "highest_filled_orbital": {"eV": -0.43, "percent_on_the_guest": 20}, "lowest_empty_orbital": {"eV": 1.19, "percent_on_the_guest": 30}}, "0": {"nearest_atoms_Å": {"Al": [2.72, 2.74, 2.74, 2.75], "Sb": [2.99, 3.0, 3.01, 3.01, 3.01, 3.01]}, "largest_move_of_a_host_atom_Å": 0.05, "the_cell's_moment_μB": 3, "moment_on_the_guest_μB": 1.97, "highest_filled_orbital": {"eV": 1.12, "percent_on_the_guest": 29}, "lowest_empty_orbital": {"eV": 1.4, "percent_on_the_guest": 24}}}}, "HSE06": {"moments_and_shares": "Hirshfeld's and Voronoi's, in our DFT code", "by_charge": {"+1": {"nearest_atoms_Å": {"Al": [2.73, 2.75, 2.75, 2.76], "Sb": [3.0, 3.0, 3.01, 3.01, 3.02, 3.02]}, "largest_move_of_a_host_atom_Å": 0.05, "the_cell's_moment_μB": 2, "moment_on_the_guest_μB": 1.87, "highest_filled_orbital": {"eV": -0.51, "percent_on_the_guest": 4}, "lowest_empty_orbital": {"eV": 1.56, "percent_on_the_guest": 15}}, "0": {"nearest_atoms_Å": {"Al": [2.73, 2.74, 2.75, 2.76], "Sb": [3.0, 3.0, 3.01, 3.01, 3.01, 3.01]}, "largest_move_of_a_host_atom_Å": 0.05, "the_cell's_moment_μB": 3, "moment_on_the_guest_μB": 2.03, "highest_filled_orbital": {"eV": 1.3, "percent_on_the_guest": 15}, "lowest_empty_orbital": {"eV": 1.74, "percent_on_the_guest": 11}}}}, "DD-RSH-CAM": {"moments_and_shares": "Hirshfeld's and Voronoi's, in our DFT code", "by_charge": {"+2": {"nearest_atoms_Å": {"Al": [2.81, 2.83, 2.84, 2.85], "Sb": [2.99, 3.0, 3.01, 3.01, 3.02, 3.02]}, "largest_move_of_a_host_atom_Å": 0.13, "the_cell's_moment_μB": 3, "moment_on_the_guest_μB": 2.77, "highest_filled_orbital": {"eV": -0.61, "percent_on_the_guest": 0}, "lowest_empty_orbital": {"eV": 1.22, "percent_on_the_guest": 19}}, "+1": {"nearest_atoms_Å": {"Al": [2.74, 2.76, 2.76, 2.77], "Sb": [3.01, 3.01, 3.02, 3.02, 3.03, 3.03]}, "largest_move_of_a_host_atom_Å": 0.05, "the_cell's_moment_μB": 2, "moment_on_the_guest_μB": 1.98, "highest_filled_orbital": {"eV": -0.55, "percent_on_the_guest": 2}, "lowest_empty_orbital": {"eV": 1.66, "percent_on_the_guest": 14}}, "0": {"nearest_atoms_Å": {"Al": [2.74, 2.75, 2.76, 2.77], "Sb": [3.01, 3.01, 3.02, 3.02, 3.02, 3.02]}, "largest_move_of_a_host_atom_Å": 0.06, "the_cell's_moment_μB": 3, "moment_on_the_guest_μB": 2.11, "highest_filled_orbital": {"eV": 1.26, "percent_on_the_guest": 14}, "lowest_empty_orbital": {"eV": 1.8, "percent_on_the_guest": 10}}}}}, "structure": {"host": {"relaxed_in": "r²SCAN+rVV10", "relaxed_by": "our DFT code", "cell": {"a": 6.035}, "sites": [["Al", "4e", 0.2401, 0.2401, 0.2401], ["Sb", "3c", 0, 0.5, 0.5], ["As", "1a", 0, 0, 0]], "starting_structure": "an ordered model of a disordered alloy, made by putting other elements into a structure from the Materials Project or the Crystallography Open Database and relaxing it with the learned potential PET-OMat"}, "defect_in_r²SCAN+rVV10": {"supercell_vectors_Å": [[-6.035, -6.035, 6.035], [-6.035, 6.035, 6.035], [-6.035, 0.0, -12.07]], "the_16_nearest_atoms_from_the_guest_by_charge_Å": {"+1": [["Al", 1.57, 1.58, -1.56], ["Al", -1.6, -1.58, -1.57], ["Al", -1.58, 1.58, 1.59], ["Al", 1.59, -1.58, 1.6], ["Sb", -0.02, 0.0, -2.99], ["Sb", -0.01, -3.0, 0.02], ["Sb", 3.01, 0.0, 0.02], ["Sb", -0.01, 3.01, 0.02], ["Sb", 0.0, 0.0, 3.02], ["Sb", -3.02, 0.01, 0.02], ["Al", 1.58, -1.57, -4.45], ["Al", 1.57, -4.46, -1.56], ["Al", -1.6, 1.6, -4.44], ["Al", 4.46, -1.57, -1.57], ["Al", -1.6, 4.46, -1.57], ["Al", -1.59, -4.46, 1.59]], "0": [["Al", 1.57, 1.57, -1.57], ["Al", -1.58, 1.57, 1.59], ["Al", -1.59, -1.59, -1.57], ["Al", 1.59, -1.59, 1.59], ["Sb", -0.02, 0.0, -2.99], ["Sb", 3.0, 0.0, 0.02], ["Sb", -3.01, 0.0, 0.0], ["Sb", -0.01, -3.01, 0.01], ["Sb", 0.01, 0.0, 3.01], ["Sb", -0.01, 3.01, 0.01], ["Al", 1.57, -1.56, -4.44], ["Al", 4.45, -1.57, -1.57], ["Al", -1.57, -1.56, 4.46], ["Al", 1.57, -4.46, -1.56], ["Al", -4.46, -1.57, 1.58], ["Al", 4.45, 1.59, 1.58]]}}}, "notes": {"on all the methods": ["Charges from +3 to −3 were calculated, in a supercell of 48 atoms whose images lie 10.5 Å apart. There, at one mean-value k-point, away from Γ, VASP relaxed 157 defect structures with PBEsol, and then, with r²SCAN+rVV10, the best at each charge that the defect held. A relaxation stops, often at its first step in the second functional, once it is predicted to gain under 4 meV more in the first or 8 meV in the second (16 after its first step), and that gain is counted. One that runs out of steps may have up to 50 meV left. The size correction (after Kumagai and Oba) uses a static permittivity of 11.3. Of the structures in PBEsol, 96 began from random places, at charges of +1, 0, −1 and −2, and one of these came to no usable end. An earlier best structure at each such charge was also relaxed further in PBEsol, towards a tolerance of 0.2 meV. Where PBEsol left other forms near the best there, the lowest few were relaxed in r²SCAN+rVV10 too. Last, six in PBEsol began from the best structure of a nearby charge. That stage found no clearly lower state that is counted.", "Only its likeliest places and some random ones were calculated, so a lower one may have been missed.", "A guest that takes a host atom's site, and leaves that atom between the others, can count as this defect too, but the search often misses such forms. The values aren't compared with those of the two as separate defects, which may cost less.", "Only the nearest neighbours are listed, so longer bonds may be left out.", "Every value leaves out spin–orbit coupling, which in r²SCAN+rVV10 narrows the host's gap by 0.18 eV (16%).", "The host was relaxed with its symmetry kept. On a coarser k-mesh that both codes took, VASP's gap with the supercell's PAW files differs from our DFT code's in HSE06 by +0.018 eV (+1.3%), and in DD-RSH-CAM by +0.088 eV (+6.0%). The conduction-band bottom is set by our DFT code's gap, so depths below it from VASP's cells would change by as much against VASP's own.", "DD-RSH-CAM's share of exact exchange comes from the electronic permittivity in r²SCAN, and wasn't made self-consistent. Fitted to the screening in the random-phase approximation on r²SCAN's bands, its inverse range is 1.16 Å⁻¹.", "The search can still miss a lower structure. In 91 settled defects of a random sample, twelve further random starting structures at each charge that they held lowered the least energy at some Fermi level by over 0.1 eV in 11, in r²SCAN's first supercell. The median of those falls was 0.4 eV (17% of the gap), and the largest 1.9 eV. Counting unstable charges too, 27 of 424 states fell by over 0.1 eV. This record's search had one more round than was tested there, and how often that still misses a structure wasn't measured.", "To scale any error here, 0.1 eV is 7% of this crystal's gap in HSE06. The tests and other runs of ours that the methods' notes cite mostly used earlier builds of the programs."], "on r²SCAN+rVV10": ["Aligned by the mean electrostatic potential, HSE06's valence-band top lies 0.26 eV below r²SCAN+rVV10's, and its conduction-band bottom 0.04 eV above r²SCAN+rVV10's, whose gap is 1.13 eV with the supercell's settings. Unless it is said below, a deep level stays put while those edges move, so its depth changes by that edge's shift.", "With r²SCAN+rVV10, VASP also relaxed the states that are stable or nearly so in a larger supercell, of 96 atoms whose images lie 14.8 Å apart, and corrected them likewise. That changed their energies by 0.00 eV at +1, +0.04 eV at 0 and −0.03 eV at −2. In that cell they and the perfect crystal were last relaxed with four k-points in place of one, which by itself changed their energies by up to 0.03 eV, except that a state with a trapped or a widely spread carrier kept one, and takes that change from a state without it. The results include those changes, while the structures are the first cell's. Any other charge takes the change of the nearest one that was repeated. Counting from the valence-band top, the first cell alone gave (+1/0) at 1.34 eV.", "At a charge of 0 the electron has a wide orbital made of the band's own states, so that electron's energy is counted from the conduction-band bottom, and moves with it from r²SCAN to HSE06.", "At a charge of +1, with two unpaired electrons and 94% of the atoms' spin on one Co, it has 4 Al at 2.71 to 2.75 Å and 6 Sb at 2.99 to 3.02 Å. At a charge of 0, with three unpaired electrons and 87% of the atoms' spin on one Co, it has 4 Al at 2.72 to 2.75 Å and 6 Sb at 3.01 Å.", "These energies put the crystal 26 meV per atom above its competing phases of other formulas, which is within the functional's error, so it is taken as level with them, which narrows the chemical potentials' range or fixes them. From its element at 0 K, whatever else that would form, it costs 0.62 eV less.", "Where Co has a partly filled d or f shell, its levels are less sure, since r²SCAN misplaces such a shell.", "With the Fermi level at the valence-band top, the formation energy is 2.67 eV at a charge of +3, 4.28 eV at −1, 5.62 eV at −2 and 7.63 eV at −3. By these runs those charges are never stable, and in a larger cell the defect may not keep them.", "The chemical potentials rest on energies at 0 K in r²SCAN+rVV10, by our DFT code, of the elements, the host and any competing phases, each relaxed within its symmetry and searched for lower magnetic states in small cells. Those phases were picked from lists of known and predicted crystals by earlier calculations and learned potentials' estimates, so one may have been missed. Unmeasured cells that seem to be only the host with a little of the guest weren't counted."], "on HSE06": ["Our DFT code then relaxed the perfect cell and nine of the defect's structures in HSE06, on the same lattice but without dispersion forces. The perfect cell's atoms moved by up to 0.01 Å, which gained 0.00 eV, and the defect's structures were given the same moves beforehand. The valence-band top and the gap of 1.42 eV are HSE06's by our DFT code for the crystal's own cell, whose atoms were relaxed likewise, but on a k-mesh and with its symmetry kept. That hardly changed the gap.", "A carrier that is widely spread in r²SCAN isn't shown to be localised in the hybrid. Such an electron's level is less sure, and for interstitial 3d metals in Si has come out too shallow.", "At each structure's end our DFT code searched for a lower electronic state, with the net spin free. The atoms were held in that search, so it can miss a state that is lower only once they have moved. At a charge of +3 it found a state 0.91 eV lower, with a net moment of 2.0 μB, which isn't counted, since a carrier is in a band or a wide orbital there, which gains too much by exchange with itself in so small a cell.", "With r²SCAN+rVV10, VASP also relaxed the states that are stable or nearly so in a larger supercell, of 96 atoms whose images lie 14.8 Å apart, and corrected them likewise. That changed their energies by 0.00 eV at +1, +0.04 eV at 0 and −0.03 eV at −2. In that cell they and the perfect crystal were last relaxed with four k-points in place of one, which by itself changed their energies by up to 0.03 eV, except that a state with a trapped or a widely spread carrier kept one, and takes that change from a state without it. HSE06 wasn't run in that cell, and its energies at those charges are given the same changes. Any other charge takes the change of the nearest one that was repeated.", "As the Fermi level rises through the gap, the defect's charge goes from +1 to 0. (+1/0) lies 1.36 eV above the valence-band top and 0.06 eV below the conduction-band bottom. No negative state was found to be stable in the gap (though the crossing (0/−1) lies only 0.26 eV inside the conduction band).", "Counting from the valence-band top, the study from r²SCAN+rVV10's energies, in the same gap, has (+1/0) at 1.38 eV.", "At a charge of +1, with two unpaired electrons and 93% of the atoms' spin on one Co, it has 4 Al at 2.73 to 2.76 Å and 6 Sb at 3.00 to 3.02 Å. At a charge of 0, with three unpaired electrons and 68% of the atoms' spin on one Co, it has 4 Al at 2.73 to 2.76 Å and 6 Sb at 3.01 Å.", "The defect's own relaxation in HSE06 gained 0.02 eV at +3, 0.04 eV at +2, 0.01 eV at +1, 0.01 eV at 0, 0.03 eV at −1, 0.03 eV at −2 and 0.01 eV at −3.", "Where Co has a partly filled d or f shell, its levels are less sure, since its starting structures and spins come from semilocal functionals, and a hybrid too can misplace such a shell."], "on DD-RSH-CAM": ["Our DFT code then relaxed the perfect cell and nine of the defect's structures in DD-RSH-CAM, on the same lattice but without dispersion forces. The perfect cell's atoms hardly moved. The valence-band top and the gap of 1.47 eV are DD-RSH-CAM's by our DFT code for the crystal's own cell, whose atoms were relaxed likewise, but on a k-mesh and with its symmetry kept. That hardly changed the gap. DD-RSH-CAM's share of exact exchange falls from 100% at short range to 10% at long range, which is the inverse of the crystal's electronic permittivity, and is half way between at 0.4 Å.", "A carrier is widely spread in the hybrid. Such an electron's level is less sure, and for interstitial 3d metals in Si has come out too shallow.", "At each structure's end our DFT code searched for a lower electronic state, with the net spin free. The atoms were held in that search, so it can miss a state that is lower only once they have moved. At a charge of +3 it found a state 3.04 eV lower, with a net moment of 2.0 μB, which isn't counted, since a carrier is in a band or a wide orbital there, which gains too much by exchange with itself in so small a cell. At a charge of −3 it found a state 1.07 eV lower, with a net moment of 0.0 μB, which isn't counted, since a carrier is in a band or a wide orbital there, which gains too much by exchange with itself in so small a cell.", "With r²SCAN+rVV10, VASP also relaxed the states that are stable or nearly so in a larger supercell, of 96 atoms whose images lie 14.8 Å apart, and corrected them likewise. That changed their energies by 0.00 eV at +1, +0.04 eV at 0 and −0.03 eV at −2. In that cell they and the perfect crystal were last relaxed with four k-points in place of one, which by itself changed their energies by up to 0.03 eV, except that a state with a trapped or a widely spread carrier kept one, and takes that change from a state without it. DD-RSH-CAM wasn't run in that cell, and its energies at those charges are given the same changes. Any other charge takes the change of the nearest one that was repeated.", "No negative state was found to be stable in the gap (though the crossing (0/−1) lies only 0.20 eV inside the conduction band).", "Counting from the valence-band top, the study from r²SCAN+rVV10's energies, in HSE06's gap of 1.4 eV, has (+1/0) at 1.38 eV. That puts (+1/0) 0.04 eV below HSE06's conduction-band bottom.", "At a charge of +2, with three unpaired electrons and 92% of the atoms' spin on one Co, it has 4 Al at 2.81 to 2.85 Å and 6 Sb at 2.99 to 3.02 Å. At a charge of +1, with two unpaired electrons and 98% of the atoms' spin on one Co, it has 4 Al at 2.74 to 2.77 Å and 6 Sb at 3.02 Å. At a charge of 0, with three unpaired electrons and 70% of the atoms' spin on one Co, it has 4 Al at 2.74 to 2.77 Å and 6 Sb at 3.01 Å.", "The defect's own relaxation in DD-RSH-CAM gained 0.09 eV at +3, 0.07 eV at +2, 0.02 eV at +1, 0.02 eV at 0, 0.05 eV at −1, 0.32 eV at −2 and 0.04 eV at −3. At a charge of 0 a carrier has a wide orbital, which in so small a cell gains up to 0.17 eV too much by exchange with itself, so it may be bound that much less.", "Of that relaxation, 0.02 eV is the correction for the cell's size, mostly for the ions' polarisation beyond it. The motion and its forces are only those within the cell. By the forces that set off that motion, the phonons' mean energy is 35 meV, and so the Huang–Rhys factor is 3.0. That makes the band 0.14 eV wide at half its height in the cold, and 0.18 eV at 300 K. The two states' parabolas cross 2.5 eV up, which is the classical barrier to capture without light. Any error in DD-RSH-CAM's gap passes into these energies. Stiff modes rule the phonons' mean energy, so the Huang–Rhys factor is a lower bound. This isn't the light of a transition within Co's own d or f shells, which wasn't calculated. This hybrid's light, as it's calculated here, wasn't checked against measurement. This capture's relaxation rests on one k-point in the first supercell, and has no usable check on more. ", "Where Co has a partly filled d or f shell, its levels are less sure, since its starting structures and spins come from semilocal functionals, and a hybrid too can misplace such a shell."]}, "run_times": ["HSE06 single point, with a search for lower states, in our DFT code (48 atoms): 426 s on 8 vCPUs (Intel Xeon).", "HSE06 relaxation, with a search for lower states, in our DFT code, 10 runs (48 to 49 atoms): 171 to 4,380 s each on 8 vCPUs (AMD EPYC, Intel Xeon).", "HSE06 band edges of the host in our DFT code, 2 runs (8 atoms): 25 to 30 s each on 16 vCPUs (Intel Xeon).", "HSE06 relaxation of the host's own cell in our DFT code (8 atoms): 12 s on 8 vCPUs (Intel Xeon).", "DD-RSH-CAM single point, with a search for lower states, in our DFT code, 2 runs (48 to 49 atoms): 364 to 1,144 s each on 8 vCPUs (Intel Xeon).", "DD-RSH-CAM relaxation, with a search for lower states, in our DFT code, 10 runs (48 to 49 atoms): 224 to 7,463 s each on 8 vCPUs (AMD EPYC, Intel Xeon).", "DD-RSH-CAM band edges of the host in our DFT code, 2 runs (8 atoms): 16 to 66 s each on 16 vCPUs (AMD EPYC, Intel Xeon).", "DD-RSH-CAM relaxation of the host's own cell in our DFT code (8 atoms): 22 s on 8 vCPUs (Intel Xeon).", "HSE06 single point of a reference in our DFT code (2 atoms): 239 s on 8 vCPUs (AMD EPYC).", "r²SCAN+rVV10 single point, with a search for lower states, in our DFT code, 3 runs (48 to 49 atoms): 71 to 159 s each on 8 vCPUs (AMD EPYC, Intel Xeon).", "r²SCAN+rVV10 single point of a reference in our DFT code (2 atoms): 22 s on 8 vCPUs (AMD EPYC)."]}